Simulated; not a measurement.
{"subject": "Diffusion of Y along the Σ5 (210)[001] symmetric tilt boundary of Mo (bcc)", "series": ["Solutes and the host's own atoms diffusing along the Σ5 (210)[001] symmetric tilt boundary of Mo (bcc), in which the moving element changes", "Diffusion of Y along grain boundaries of Mo (bcc), in which the boundary changes", "Diffusion of Y along the Σ5 (210)[001] symmetric tilt boundary of metals, in which the host changes"], "method": "Plane-wave PAW r²SCAN, at a cutoff of 450 eV, with no spin–orbit coupling, zero-point energy, tunnelling or entropy. The periodic cell has 146 sites and one defect, 7.0 Å from its images. Its size is fixed, as are the atoms at its second boundary, 13.1 Å away. The perfect crystal's cell has 128 sites, and meshes that are about as dense. A learned potential proposed the defect's forms and the hops between them, some of several atoms at once, within about 4.5 Å of the boundary. An optimiser of ours then relaxed on r²SCAN's forces the forms that might be lowest, and the forms and saddles of the lowest routes, aiming at 0.03 eV/Å, on 4 k-points and with a Gaussian smearing of 0.25 eV. Those runs had no spin. It passed by those of the host's hops that the potential, corrected by the case's DFT results, put about 0.3 eV or more under their route's top. For some lesser hop it found only a path that stays under the route's top, and no saddle. Hops in which atoms pass from site to site in a ring round the cell were left out. Each relaxed hop was traced from end to end, in steps that move no atom by more than about 1 Å, so a short one may have no points but its ends and its top. No frequencies were calculated. Each energy is a single point on 24 k-points, with a search for lower electronic states, extrapolated from a smearing of 0.15 eV. There the program solves a few k-points and interpolates to the rest, and the search's trials take a coarser mesh. The other methods are such single points on r²SCAN's deciding structures, on 24 k-points, scaled to their own volume of Mo: PBEsol (300 eV, lengths × 0.9932) and RPBE (300 eV, lengths × 1.008). Lengths, charges and moments are r²SCAN's. A route is a chain of hops that carries Y on without end, at least partly along the named direction, and its migration barrier is its highest point over that defect's lowest form. A guest and its vacancy or extra atom travel together, within about half the cell's width, so routes on which they part are left out. Each activation energy counts from the lowest state in its own cell, so where the boundary binds the mover it can have a higher one than the crystal and still carry more. An activation energy adds the cost of forming that defect from the lowest state of Y in the same cell, with the host's atoms taken from or given to the perfect crystal.", "known_errors": "In random cases without a gap, a second search, twice as hard and on another potential, changed the easiest direction's value by 0.03 eV on average (2% of the mean value), and by over 0.1 eV in 4 of 32, and the other direction's by 0.02 eV on average (1% of the mean value), and by over 0.1 eV in 3 of 32. In tests, mostly of metals' grain boundaries, a new search in a cell of about twice the area changed the easiest direction's value by 0.15 eV on average (8% of the mean value), and by over 0.1 eV in 7 of 12, and the other direction's by 0.13 eV on average (6% of the mean value), and by over 0.1 eV in 3 of 11. One ordered boundary or interface at 0 K isn't a real one, which is more disordered and has many routes.", "lab_check": "This sort missed its lab check, of activation energies in metals. Differences between guests in one metal were off by 0.41 eV, or 148% of their measured size. Differences between metals' self-diffusion were off by 0.50 eV, or 54% of their measured size. Most guests' measurements are of the triple product, which includes segregation, and were compared with the route's top over the guest in the perfect crystal. The median of three of our higher-energy boundaries stood for a polycrystal. Each was taken in its easiest direction, though a real polycrystal needs the harder ones too.", "clean_boundary": {"method": "r²SCAN", "crystal": "bcc", "sigma": 5, "disorientation_deg": 36.87, "energy_J_m2": 2.16, "excess_volume_A": 0.24, "work_of_separation_J_m2": 4.6, "roomiest_hole_radius_A": 2.07, "roomiest_hole_radius_in_the_bulk_A": 1.76, "repeat_in_coincidence_cells": 4, "found_by": "A search of 8,089 trials on interatomic potentials, ranked by the learned PET-MAD, varied the grains' slide, the boundary's number of atoms and its repeat, at the crystal's composition. r²SCAN relaxed the lowest candidates, and this is the lowest of those that ended soundly, or the simplest that ties with it. Another form lies within 3% of its energy."}, "doubts": ["Some of these results are doubtful; see the notes after them."], "in_the_perfect_crystal": [{"defect": "Y on a site", "searched": {"PET-MAD": {"starts": 5, "forms": 1}, "r²SCAN": {"forms": 1}}, "forms": [{"form": "A", "Y": {"neighbours_A": {"Mo": [2.81, 2.81, 2.81, 2.81, 2.81, 2.81, 2.81, 2.81, 3.18, 3.19, 3.19, 3.19, 3.19, 3.19]}, "next_atom_beyond_those_A": 4.47, "Voronoi_volume_A3": 16.9, "from_the_nearest_Mo_site_A": 0.0, "Bader_charge_e": 1.23}, "over_the_lowest_form_eV": {"r²SCAN": 0.0}}], "lowest_form_over_the_lowest_state_of_Y_here_eV": {"r²SCAN": 0.0, "PBEsol": 0.0, "RPBE": 0.0}}, {"defect": "Y in place of Mo, with one Mo vacancy", "searched": {"PET-MAD": {"starts": 25, "forms": 6, "paths": 13}, "r²SCAN": {"forms": 2, "paths": 2}}, "forms": [{"form": "A", "Y": {"neighbours_A": {"Mo": [2.77, 2.77, 2.77, 2.96, 2.96, 2.96, 3.02, 3.02, 3.02, 3.17, 3.4, 3.4, 3.4]}, "next_atom_beyond_those_A": 4.04, "Voronoi_volume_A3": 19.9, "from_the_nearest_Mo_site_A": 0.46, "Bader_charge_e": 1.33}, "emptiest_Mo_site_before_it_was_emptied": {"neighbours_A": {"Mo": [2.73, 2.73, 2.73, 2.73, 2.73, 2.73, 2.73, 2.73, 3.15, 3.15, 3.15, 3.15, 3.15, 3.15]}, "next_atom_beyond_those_A": 4.46, "Voronoi_volume_A3": 15.6}, "nearest_atom_to_that_site_now_A": 2.27, "Y_to_that_A": 2.27, "over_the_lowest_form_eV": {"r²SCAN": 0.0}}, {"form": "B", "Y": {"neighbours_A": {"Mo": [2.81, 2.81, 2.81, 2.81, 2.81, 2.82, 2.83, 2.83, 3.17, 3.17, 3.18, 3.18, 3.2, 3.2]}, "next_atom_beyond_those_A": 4.45, "Voronoi_volume_A3": 16.9, "from_the_nearest_Mo_site_A": 0.02, "Bader_charge_e": 1.24}, "emptiest_Mo_site_before_it_was_emptied": {"neighbours_A": {"Mo": [2.73, 2.73, 2.73, 2.73, 2.73, 2.73, 2.73, 2.73, 3.15, 3.15, 3.15, 3.15, 3.15, 3.15]}, "next_atom_beyond_those_A": 4.46, "Voronoi_volume_A3": 15.6}, "nearest_atom_to_that_site_now_A": 2.66, "Y_to_that_A": 4.43, "over_the_lowest_form_eV": {"r²SCAN": 0.68}}], "lowest_form_over_the_lowest_state_of_Y_here_eV": {"r²SCAN": 2.39, "PBEsol": 2.39, "RPBE": 2.14}, "main_hops": [{"hop": 1, "between_forms": ["A", "A"], "atoms_that_move_A": [["Y", 1.81]], "Y_at_the_top": {"neighbours_A": {"Mo": [2.79, 2.79, 2.79, 2.79, 2.79, 2.79]}, "next_atom_beyond_those_A": 3.4, "Voronoi_volume_A3": 21.0, "Bader_charge_e": 1.33}, "top_over_its_two_ends_eV": {"r²SCAN": [0.29, 0.29]}, "top_over_the_lowest_form_eV": {"r²SCAN": 0.29}}, {"hop": 2, "between_forms": ["A", "B"], "atoms_that_move_A": [["Mo", 2.63]], "Mo_at_the_top": {"neighbours_A": {"Mo": [2.6, 2.7, 2.7, 2.72, 2.72, 2.81, 3.12, 3.13], "Y": [3.09]}, "next_atom_beyond_those_A": 3.62, "Voronoi_volume_A3": 19.3, "Bader_charge_e": 0.01}, "top_over_its_two_ends_eV": {"r²SCAN": [1.74, 1.06]}, "top_over_the_lowest_form_eV": {"r²SCAN": 1.74}}], "lowest_route_in_any_direction": {"hops_in_a_repeat": 7, "repeat_A": 2.74, "highest_hop": 2, "migration_barrier_eV": {"r²SCAN": 1.74, "PBEsol": 1.61, "RPBE": 1.56}}}, {"defect": "Y as an interstitial, or on a site beside an interstitial Mo atom", "not_calculated": "The learned potential put this defect's forms, and any routes that it found, over 1 eV above another's."}], "at_the_boundary": [{"defect": "Y on a site", "searched": {"PET-MAD": {"starts": 43, "forms": 28}, "r²SCAN": {"forms": 5}}, "forms": [{"form": "A", "Y": {"height_A": 1.15, "neighbours_A": {"Mo": [2.8, 2.86, 2.86, 2.91, 2.94, 3.16, 3.16, 3.19, 3.21, 3.22, 3.24, 3.25, 3.41, 3.49]}, "next_atom_beyond_those_A": 3.54, "Voronoi_volume_A3": 19.8, "from_the_nearest_Mo_site_A": 0.36, "Bader_charge_e": 1.42}, "over_the_lowest_form_eV": {"r²SCAN": 0.0}}, {"form": "B", "Y": {"height_A": 1.17, "neighbours_A": {"Mo": [2.88, 2.91, 2.91, 2.93, 3.08, 3.11, 3.15, 3.16, 3.18, 3.21, 3.22, 3.23, 3.24, 3.45, 3.5]}, "next_atom_beyond_those_A": 4.08, "Voronoi_volume_A3": 20.0, "from_the_nearest_Mo_site_A": 0.25, "Bader_charge_e": 1.42}, "over_the_lowest_form_eV": {"r²SCAN": 0.02}}, {"form": "C", "Y": {"height_A": 1.15, "neighbours_A": {"Mo": [2.87, 2.87, 2.91, 2.92, 2.95, 3.12, 3.17, 3.18, 3.19, 3.21, 3.25, 3.26, 3.26, 3.48, 3.5]}, "next_atom_beyond_those_A": 4.03, "Voronoi_volume_A3": 19.9, "from_the_nearest_Mo_site_A": 0.26, "Bader_charge_e": 1.42}, "over_the_lowest_form_eV": {"r²SCAN": 0.05}}], "lowest_form_over_the_lowest_state_of_Y_here_eV": {"r²SCAN": 0.0, "PBEsol": 0.0, "RPBE": 0.0}}, {"defect": "Y in place of Mo, with one Mo vacancy", "searched": {"PET-MAD": {"starts": 329, "forms": 289, "paths": 1156}, "r²SCAN": {"forms": 59, "paths": 26, "further_tops_looked_at": 15}}, "forms": [{"form": "A", "Y": {"height_A": 1.06, "neighbours_A": {"Mo": [2.9, 2.94, 2.94, 2.95, 3.11, 3.12, 3.15, 3.19, 3.2, 3.22, 3.22, 3.24, 3.31, 3.54, 3.57, 3.67]}, "next_atom_beyond_those_A": 4.52, "Voronoi_volume_A3": 20.4, "from_the_nearest_Mo_site_A": 0.53, "Bader_charge_e": 1.46}, "emptiest_Mo_site_before_it_was_emptied": {"height_A": 0.29, "neighbours_A": {"Mo": [2.51, 2.57, 2.59, 2.64, 2.72, 2.76, 2.78, 2.94, 3.03]}, "next_atom_beyond_those_A": 3.26, "Voronoi_volume_A3": 15.8}, "nearest_atom_to_that_site_now_A": 1.85, "Y_to_that_A": 2.32, "host_atoms_well_off_their_sites": 1, "over_the_lowest_form_eV": {"r²SCAN": 0.0}}, {"form": "B", "Y": {"height_A": 0.03, "neighbours_A": {"Mo": [2.63, 2.89, 2.9, 2.96, 3.02, 3.07, 3.1, 3.2, 3.31, 3.35, 3.38]}, "next_atom_beyond_those_A": 3.47, "Voronoi_volume_A3": 21.0, "from_the_nearest_Mo_site_A": 1.0, "Bader_charge_e": 1.37}, "emptiest_Mo_site_before_it_was_emptied": {"height_A": 0.29, "neighbours_A": {"Mo": [2.51, 2.57, 2.59, 2.64, 2.72, 2.76, 2.78, 2.94, 3.03]}, "next_atom_beyond_those_A": 3.26, "Voronoi_volume_A3": 15.8}, "nearest_atom_to_that_site_now_A": 1.59, "Y_to_that_A": 1.59, "over_the_lowest_form_eV": {"r²SCAN": 0.24}}, {"form": "C", "Y": {"height_A": 0.03, "neighbours_A": {"Mo": [2.63, 2.87, 2.91, 2.98, 3.01, 3.08, 3.11, 3.19, 3.33, 3.35, 3.39]}, "next_atom_beyond_those_A": 3.47, "Voronoi_volume_A3": 21.0, "from_the_nearest_Mo_site_A": 0.96, "Bader_charge_e": 1.37}, "emptiest_Mo_site_before_it_was_emptied": {"height_A": 0.29, "neighbours_A": {"Mo": [2.51, 2.57, 2.59, 2.64, 2.72, 2.76, 2.78, 2.94, 3.03]}, "next_atom_beyond_those_A": 3.26, "Voronoi_volume_A3": 15.8}, "nearest_atom_to_that_site_now_A": 1.56, "Y_to_that_A": 1.56, "over_the_lowest_form_eV": {"r²SCAN": 0.25}}, {"form": "D", "Y": {"height_A": 1.48, "neighbours_A": {"Mo": [2.84, 2.88, 2.98, 3.02, 3.07, 3.09, 3.18, 3.28, 3.35, 3.36, 3.42]}, "next_atom_beyond_those_A": 3.59, "Voronoi_volume_A3": 22.5, "from_the_nearest_Mo_site_A": 0.99, "Bader_charge_e": 1.47}, "emptiest_Mo_site_before_it_was_emptied": {"height_A": 0.0, "neighbours_A": {"Mo": [2.51, 2.51, 2.59, 2.59, 2.83, 2.83, 2.86, 2.86]}, "next_atom_beyond_those_A": 3.3, "Voronoi_volume_A3": 16.4}, "nearest_atom_to_that_site_now_A": 1.65, "Y_to_that_A": 1.65, "host_atoms_well_off_their_sites": 1, "over_the_lowest_form_eV": {"r²SCAN": 0.78}}, {"form": "E", "Y": {"height_A": 0.55, "neighbours_A": {"Mo": [2.61, 2.63, 2.86, 2.95, 2.96, 3.02, 3.06]}, "next_atom_beyond_those_A": 3.29, "Voronoi_volume_A3": 19.8, "from_the_nearest_Mo_site_A": 0.83, "Bader_charge_e": 1.27}, "emptiest_Mo_site_before_it_was_emptied": {"height_A": 0.29, "neighbours_A": {"Mo": [2.51, 2.57, 2.59, 2.64, 2.72, 2.76, 2.78, 2.94, 3.03]}, "next_atom_beyond_those_A": 3.26, "Voronoi_volume_A3": 15.8}, "nearest_atom_to_that_site_now_A": 1.89, "Y_to_that_A": 1.89, "host_atoms_well_off_their_sites": 1, "over_the_lowest_form_eV": {"r²SCAN": 1.37}}, {"form": "F", "Y": {"height_A": 0.95, "neighbours_A": {"Mo": [2.64, 2.76, 2.76, 2.83, 2.91, 2.97, 3.01, 3.14, 3.18, 3.21, 3.28, 3.37]}, "next_atom_beyond_those_A": 3.77, "Voronoi_volume_A3": 18.7, "from_the_nearest_Mo_site_A": 0.14, "Bader_charge_e": 1.18}, "emptiest_Mo_site_before_it_was_emptied": {"height_A": 1.03, "neighbours_A": {"Mo": [2.55, 2.63, 2.65, 2.65, 2.7, 2.73, 2.8, 3.05, 3.08, 3.13, 3.19, 3.26, 3.33]}, "next_atom_beyond_those_A": 4.12, "Voronoi_volume_A3": 15.8}, "nearest_atom_to_that_site_now_A": 2.34, "Y_to_that_A": 3.07, "over_the_lowest_form_eV": {"r²SCAN": 3.12}}], "lowest_form_over_the_lowest_state_of_Y_here_eV": {"r²SCAN": 0.22, "PBEsol": 0.17, "RPBE": 0.09}, "main_hops": [{"hop": 1, "between_forms": ["C", "D"], "atoms_that_move_A": [["Mo", 3.65], ["Mo", 3.25], ["Mo", 2.86], ["Mo", 2.38], ["Y", 2.26]], "Y_at_the_top": {"height_A": 0.25, "neighbours_A": {"Mo": [2.53, 2.81, 2.86, 2.88, 2.91, 3.07, 3.15, 3.19]}, "next_atom_beyond_those_A": 3.4, "Voronoi_volume_A3": 20.4, "Bader_charge_e": 1.27}, "top_over_its_two_ends_eV": {"r²SCAN": [2.43, 1.9]}, "top_over_the_lowest_form_eV": {"r²SCAN": 2.68}}, {"hop": 2, "between_forms": ["one that isn't listed", "B"], "atoms_that_move_A": [["Mo", 3.84], ["Mo", 1.51], ["Y", 1.48], ["Mo", 1.06]], "Y_at_the_top": {"height_A": 0.25, "neighbours_A": {"Mo": [2.53, 2.81, 2.86, 2.88, 2.91, 3.07, 3.14, 3.19]}, "next_atom_beyond_those_A": 3.41, "Voronoi_volume_A3": 20.4, "Bader_charge_e": 1.27}, "top_over_the_lowest_form_eV": {"r²SCAN": 2.7}}, {"hop": 3, "between_forms": ["D", "C"], "atoms_that_move_A": [["Mo", 3.93], ["Mo", 2.01], ["Mo", 1.65], ["Y", 1.5], ["Mo", 1.01]], "Y_at_the_top": {"height_A": 0.29, "neighbours_A": {"Mo": [2.55, 2.83, 2.87, 2.88, 2.92, 3.06, 3.12, 3.21]}, "next_atom_beyond_those_A": 3.42, "Voronoi_volume_A3": 20.6, "Bader_charge_e": 1.28}, "top_over_its_two_ends_eV": {"r²SCAN": [1.93, 2.45]}, "top_over_the_lowest_form_eV": {"r²SCAN": 2.7}}, {"hop": 4, "between_forms": ["one that isn't listed", "one that isn't listed"], "atoms_that_move_A": [["Mo", 3.68], ["Y", 2.19], ["Mo", 0.99]], "Y_at_the_top": {"height_A": 0.25, "neighbours_A": {"Mo": [2.54, 2.81, 2.86, 2.88, 2.91, 3.07, 3.14, 3.19]}, "next_atom_beyond_those_A": 3.41, "Voronoi_volume_A3": 20.4, "Bader_charge_e": 1.27}, "top_over_the_lowest_form_eV": {"r²SCAN": 2.7}}, {"hop": 5, "between_forms": ["E", "B"], "atoms_that_move_A": [["Mo", 3.63], ["Y", 2.43], ["Mo", 0.94]], "Y_at_the_top": {"height_A": 0.1, "neighbours_A": {"Mo": [2.68, 2.72, 2.81, 2.82, 2.9, 2.95, 2.98, 3.09, 3.33]}, "next_atom_beyond_those_A": 3.4, "Voronoi_volume_A3": 20.0, "Bader_charge_e": 1.26}, "top_over_its_two_ends_eV": {"r²SCAN": [1.71, 2.84]}, "top_over_the_lowest_form_eV": {"r²SCAN": 3.08}}, {"hop": 6, "between_forms": ["F", "one that isn't listed"], "atoms_that_move_A": [["Mo", 2.5], ["Mo", 1.79]], "Mo_at_the_top": {"height_A": 1.48, "neighbours_A": {"Mo": [2.61, 2.62, 2.63, 2.8, 2.99, 3.04, 3.06, 3.16, 3.21], "Y": [3.0]}, "next_atom_beyond_those_A": 3.3, "Voronoi_volume_A3": 18.8, "Bader_charge_e": -0.08}, "top_over_the_lowest_form_eV": {"r²SCAN": 3.19}}, {"hop": 7, "between_forms": ["F", "E"], "atoms_that_move_A": [["Mo", 2.28], ["Mo", 1.74], ["Mo", 1.04]], "Mo_at_the_top": {"height_A": 0.03, "neighbours_A": {"Mo": [2.51, 2.53, 2.65, 2.66, 2.7]}, "next_atom_beyond_those_A": 3.04, "Voronoi_volume_A3": 18.2, "Bader_charge_e": -0.07}, "top_over_its_two_ends_eV": {"r²SCAN": [0.1, 1.85]}, "top_over_the_lowest_form_eV": {"r²SCAN": 3.22}}], "lowest_route_along_[001]": {"hops_in_a_repeat": 13, "repeat_A": {"[001]": 12.6, "[1-20]": 0.0}, "highest_hop": 4, "migration_barrier_eV": {"r²SCAN": 2.7, "PBEsol": 2.69, "RPBE": 2.59}}, "lowest_route_along_[1-20]": {"hops_in_a_repeat": 14, "repeat_A": {"[001]": 0.0, "[1-20]": 7.04}, "highest_hop": 7, "migration_barrier_eV": {"r²SCAN": 3.22, "PBEsol": 3.17, "RPBE": 3.09}}}, {"defect": "Y as an interstitial, or on a site beside an interstitial Mo atom", "searched": {"PET-MAD": {"starts": 344, "forms": 220, "paths": 1476}, "r²SCAN": {"forms": 34, "paths": 11, "further_tops_looked_at": 36}}, "forms": [{"form": "A", "Y": {"height_A": 1.14, "neighbours_A": {"Mo": [2.83, 2.86, 2.93, 2.94, 2.97, 3.22, 3.22, 3.24, 3.26, 3.28, 3.3, 3.32, 3.33, 3.4, 3.53, 3.57]}, "next_atom_beyond_those_A": 4.05, "Voronoi_volume_A3": 20.4, "from_the_nearest_Mo_site_A": 0.33, "Bader_charge_e": 1.44}, "Mo_atom_farthest_off_a_site": {"height_A": 0.09, "neighbours_A": {"Mo": [2.27, 2.55, 2.56, 2.61, 2.63]}, "next_atom_beyond_those_A": 3.01, "Voronoi_volume_A3": 16.0, "from_the_nearest_Mo_site_A": 1.45}, "Y_to_that_A": 3.32, "host_atoms_well_off_their_sites": 2, "over_the_lowest_form_eV": {"r²SCAN": 0.0}}, {"form": "B", "Y": {"height_A": 1.18, "neighbours_A": {"Mo": [2.77, 2.89, 2.93, 2.95, 2.95, 3.12, 3.22, 3.24, 3.25, 3.27, 3.3, 3.3, 3.31, 3.44, 3.48, 3.53]}, "next_atom_beyond_those_A": 4.11, "Voronoi_volume_A3": 20.0, "from_the_nearest_Mo_site_A": 0.32, "Bader_charge_e": 1.43}, "Mo_atom_farthest_off_a_site": {"height_A": 0.05, "neighbours_A": {"Mo": [2.3, 2.48, 2.53, 2.59, 2.77, 2.83]}, "next_atom_beyond_those_A": 3.11, "Voronoi_volume_A3": 16.0, "from_the_nearest_Mo_site_A": 1.63}, "Y_to_that_A": 3.44, "host_atoms_well_off_their_sites": 1, "over_the_lowest_form_eV": {"r²SCAN": 0.04}}, {"form": "C", "Y": {"height_A": 1.18, "neighbours_A": {"Mo": [2.86, 2.87, 2.91, 2.98, 3.11, 3.16, 3.19, 3.22, 3.23, 3.25, 3.27, 3.3, 3.32, 3.34, 3.46, 3.52]}, "next_atom_beyond_those_A": 4.15, "Voronoi_volume_A3": 20.4, "from_the_nearest_Mo_site_A": 0.26, "Bader_charge_e": 1.45}, "Mo_atom_farthest_off_a_site": {"height_A": 0.03, "neighbours_A": {"Mo": [2.3, 2.51, 2.53, 2.54]}, "next_atom_beyond_those_A": 2.8, "Voronoi_volume_A3": 15.8, "from_the_nearest_Mo_site_A": 1.55}, "Y_to_that_A": 3.19, "host_atoms_well_off_their_sites": 1, "over_the_lowest_form_eV": {"r²SCAN": 0.06}}, {"form": "D", "Y": {"height_A": 0.96, "neighbours_A": {"Mo": [2.69, 2.83, 2.85, 2.87, 2.89, 2.92, 2.93, 3.18, 3.2, 3.22, 3.22, 3.25, 3.3, 3.3]}, "next_atom_beyond_those_A": 4.23, "Voronoi_volume_A3": 18.6, "from_the_nearest_Mo_site_A": 0.26, "Bader_charge_e": 1.29}, "Mo_atom_farthest_off_a_site": {"height_A": 0.15, "neighbours_A": {"Mo": [2.31, 2.36, 2.59, 2.62, 2.81, 2.83]}, "next_atom_beyond_those_A": 2.92, "Voronoi_volume_A3": 15.5, "from_the_nearest_Mo_site_A": 1.6}, "Y_to_that_A": 3.2, "host_atoms_well_off_their_sites": 6, "over_the_lowest_form_eV": {"r²SCAN": 1.46}}, {"form": "E", "Y": {"height_A": 0.04, "neighbours_A": {"Mo": [2.34, 2.62, 2.63, 2.69, 2.92, 2.98, 3.07]}, "next_atom_beyond_those_A": 3.17, "Voronoi_volume_A3": 17.2, "from_the_nearest_Mo_site_A": 1.53, "Bader_charge_e": 1.03}, "host_atoms_well_off_their_sites": 1, "over_the_lowest_form_eV": {"r²SCAN": 1.94}}, {"form": "F", "Y": {"height_A": 0.14, "neighbours_A": {"Mo": [2.3, 2.65, 2.69, 2.77, 2.8, 3.03, 3.07]}, "next_atom_beyond_those_A": 3.11, "Voronoi_volume_A3": 17.5, "from_the_nearest_Mo_site_A": 1.49, "Bader_charge_e": 1.01}, "host_atoms_well_off_their_sites": 2, "over_the_lowest_form_eV": {"r²SCAN": 2.05}}], "lowest_form_over_the_lowest_state_of_Y_here_eV": {"r²SCAN": 1.87, "PBEsol": 1.96, "RPBE": 1.78}, "main_hops": [{"hop": 1, "between_forms": ["E", "one that isn't listed"], "atoms_that_move_A": [["Y", 1.44]], "Y_at_the_top": {"height_A": 0.07, "neighbours_A": {"Mo": [2.4, 2.45, 2.62]}, "next_atom_beyond_those_A": 2.94, "Voronoi_volume_A3": 17.7, "Bader_charge_e": 1.05}, "top_over_the_lowest_form_eV": {"r²SCAN": 2.34}}, {"hop": 2, "between_forms": ["one that isn't listed", "one that isn't listed"], "atoms_that_move_A": [["Y", 1.73]], "Y_at_the_top": {"height_A": 0.07, "neighbours_A": {"Mo": [2.4, 2.45, 2.63]}, "next_atom_beyond_those_A": 2.93, "Voronoi_volume_A3": 17.7, "Bader_charge_e": 1.05}, "top_over_the_lowest_form_eV": {"r²SCAN": 2.35}}, {"hop": 3, "between_forms": ["one that isn't listed", "one that isn't listed"], "atoms_that_move_A": [["Y", 1.34], ["Mo", 1.17]], "Y_at_the_top": {"height_A": 0.07, "neighbours_A": {"Mo": [2.4, 2.45, 2.62]}, "next_atom_beyond_those_A": 2.94, "Voronoi_volume_A3": 17.6, "Bader_charge_e": 1.05}, "top_over_the_lowest_form_eV": {"r²SCAN": 2.36}}, {"hop": 4, "between_forms": ["F", "E"], "atoms_that_move_A": [["Y", 1.77], ["Mo", 0.97]], "Y_at_the_top": {"height_A": 0.08, "neighbours_A": {"Mo": [2.4, 2.45, 2.64]}, "next_atom_beyond_those_A": 2.93, "Voronoi_volume_A3": 17.5, "Bader_charge_e": 1.04}, "top_over_its_two_ends_eV": {"r²SCAN": [0.32, 0.44]}, "top_over_the_lowest_form_eV": {"r²SCAN": 2.38}}, {"hop": 5, "between_forms": ["E", "D"], "atoms_that_move_A": [["Mo", 3.28], ["Mo", 2.83], ["Y", 2.68], ["Mo", 1.6], ["Mo", 1.58], ["Mo", 1.43], ["Mo", 1.33]], "Y_at_the_top": {"height_A": 0.78, "neighbours_A": {"Mo": [2.55, 2.6, 2.61, 2.85, 2.86, 2.98, 3.04, 3.06, 3.21]}, "next_atom_beyond_those_A": 3.33, "Voronoi_volume_A3": 17.9, "Bader_charge_e": 1.13}, "top_over_its_two_ends_eV": {"r²SCAN": [1.13, 1.61]}, "top_over_the_lowest_form_eV": {"r²SCAN": 3.07}}], "lowest_route_along_[001]": {"hops_in_a_repeat": 9, "repeat_A": {"[001]": 12.6, "[1-20]": 0.0}, "highest_hop": 4, "migration_barrier_eV": {"r²SCAN": 2.38, "PBEsol": 2.24, "RPBE": 2.32}}, "lowest_route_along_[1-20]": {"hops_in_a_repeat": 11, "repeat_A": {"[001]": 0.0, "[1-20]": 7.04}, "highest_hop": 5, "migration_barrier_eV": {"r²SCAN": 3.07, "PBEsol": 2.87, "RPBE": 2.93}}}], "result": {"in the perfect crystal": {"carried_in_r²SCAN_by": "Y in place of Mo, with one Mo vacancy", "activation_energy_eV": {"r²SCAN": 4.13, "PBEsol": 3.99, "RPBE": 3.7}}, "along [001]": {"carried_in_r²SCAN_by": "Y in place of Mo, with one Mo vacancy", "activation_energy_eV": {"r²SCAN": 2.92, "PBEsol": 2.86, "RPBE": 2.68}}, "along [1-20]": {"carried_in_r²SCAN_by": "Y in place of Mo, with one Mo vacancy", "activation_energy_eV": {"r²SCAN": 3.44, "PBEsol": 3.34, "RPBE": 3.19}}, "segregation_energy_eV_negative_if_bound": {"r²SCAN": -1.53, "PBEsol": -1.38, "RPBE": -1.42}, "easiest_top_over_the_lowest_state_in_the_perfect_crystal_eV": {"r²SCAN": 1.39, "PBEsol": 1.48, "RPBE": 1.27}, "easiest_direction_less_the_perfect_crystal_eV": {"r²SCAN": -1.2, "PBEsol": -1.13, "RPBE": -1.02}, "agreement": "The methods agree on the sign. In r²SCAN, PBEsol and RPBE the activation energy is lower along the boundary. They span 0.18 eV, or 15% of the largest.", "with_the_segregation_energy_counted": {"about": "That difference plus the segregation energy is the change in the activation energy of the flux of Y, while it's dilute and in equilibrium with the perfect crystal. A strongly bound one soon fills its sites, and then gains less.", "easiest_direction_less_the_perfect_crystal_eV": {"r²SCAN": -2.73, "PBEsol": -2.51, "RPBE": -2.43}, "agreement": "The methods agree on the sign. In r²SCAN, PBEsol and RPBE that flux has a lower activation energy along the boundary. They span 0.30 eV, or 11% of the largest."}, "log10_rates": {"about": "The common logarithm of (kT/h) exp(−E/kT), per second, with that activation energy as E. The prefactor is assumed, and entropies and correlation are left out, so it may be off by a few powers of ten.", "at_100_C": {"easiest direction": {"r²SCAN": -26.5, "PBEsol": -25.7, "RPBE": -23.3, "spread": 3.2}, "perfect crystal": {"r²SCAN": -42.9, "PBEsol": -41.0, "RPBE": -37.1, "spread": 5.8}}, "at_400_C": {"easiest direction": {"r²SCAN": -8.7, "PBEsol": -8.3, "RPBE": -6.9, "spread": 1.8}, "perfect crystal": {"r²SCAN": -17.8, "PBEsol": -16.7, "RPBE": -14.6, "spread": 3.2}}}}, "structures": {"of": "Y in place of Mo, with one Mo vacancy, at the boundary, relaxed in r²SCAN", "cell_A": [[12.6031, 0.0, 0.0], [0.0, 7.0453, 0.0], [0.0, 0.0, 26.1918]], "boundary_at_z_A": 13.1, "symbols": "Mo Mo Mo Mo Mo Mo Mo Mo Mo Mo Mo Mo Mo Mo Mo Mo Mo Mo Mo Mo Mo Mo Mo Mo Mo Mo Mo Mo Mo Mo Mo Mo Mo Mo Mo Mo Mo Mo Mo Mo Mo Mo Mo Mo Mo Mo Mo Mo Mo Mo Mo Mo Mo Mo Mo Mo Mo Mo Mo Mo Mo Mo Mo Mo Mo Mo Mo Mo Mo Mo Mo Mo Mo Mo Mo Mo Mo Mo Mo Mo Mo Mo Mo Mo Mo Mo Mo Mo Mo Mo Mo Mo Mo Mo Mo Mo Mo Mo Mo Mo Mo Mo Mo Mo Mo Mo Mo Mo Mo Mo Mo Mo Mo Mo Mo Mo Mo Mo Mo Mo Mo Mo Mo Mo Mo Mo Mo Mo Mo Mo Mo Mo Mo Mo Mo Mo Mo Mo Mo Mo Mo Mo Mo Mo Y", "lowest_form_A": [[9.45, 1.68, 0.0], [4.4, 1.76, 0.13], [6.96, 1.77, 0.29], [11.81, 4.15, 1.01], [2.4, 4.18, 1.03], [8.64, 4.18, 1.04], [5.54, 4.22, 1.05], [0.78, 6.44, 1.41], [10.29, 6.4, 1.43], [3.93, 6.38, 1.48], [7.13, 6.35, 1.51], [11.78, 6.35, 24.68], [2.38, 6.38, 24.72], [8.61, 6.4, 24.76], [5.52, 6.44, 24.79], [0.76, 4.22, 25.15], [10.26, 4.18, 25.15], [3.9, 4.18, 25.16], [7.09, 4.15, 25.18], [11.94, 1.77, 25.9], [1.9, 1.76, 26.06], [11.83, 1.4, 2.28], [2.43, 1.38, 2.38], [8.67, 1.37, 2.45], [5.54, 1.36, 2.48], [0.82, 3.5, 3.04], [10.25, 3.49, 3.04], [3.98, 3.5, 3.07], [7.1, 3.49, 3.09], [11.85, 5.63, 3.68], [2.39, 5.62, 3.72], [8.7, 5.62, 3.73], [5.54, 5.62, 3.75], [0.82, 0.64, 4.42], [10.28, 0.64, 4.44], [3.96, 0.65, 4.46], [7.12, 0.64, 4.47], [11.85, 2.77, 5.13], [2.39, 2.77, 5.16], [8.7, 2.77, 5.18], [5.55, 2.78, 5.2], [0.82, 4.87, 5.84], [10.28, 4.87, 5.84], [3.97, 4.88, 5.86], [7.13, 4.88, 5.87], [11.86, 6.96, 6.54], [2.39, -0.08, 6.56], [8.71, 6.97, 6.58], [5.55, -0.07, 6.59], [0.82, 2.02, 7.25], [10.29, 2.02, 7.27], [3.97, 2.03, 7.28], [7.13, 2.02, 7.28], [11.86, 4.12, 7.92], [2.4, 4.13, 7.94], [8.72, 4.13, 7.97], [5.56, 4.14, 7.98], [0.84, 6.25, 8.71], [10.28, 6.26, 8.68], [4.0, 6.26, 8.7], [7.14, 6.27, 8.72], [11.83, 1.28, 9.38], [2.43, 1.29, 9.4], [8.7, 1.27, 9.43], [5.57, 1.28, 9.44], [0.83, 3.38, 10.03], [10.28, 3.41, 10.02], [4.0, 3.42, 10.03], [7.14, 3.42, 10.03], [11.78, 5.46, 10.69], [2.56, 5.48, 10.75], [8.76, 5.55, 10.81], [5.65, 5.57, 10.83], [10.2, 0.58, 11.68], [4.01, 0.57, 11.68], [7.11, 0.59, 11.75], [11.8, 2.89, 12.08], [2.39, 2.9, 12.08], [8.66, 2.84, 12.06], [5.54, 2.85, 12.07], [11.47, 5.23, 13.24], [2.5, 5.2, 13.31], [8.41, 5.3, 13.27], [5.42, 5.3, 13.3], [0.74, 3.0, 14.1], [10.16, 2.95, 14.11], [3.92, 2.93, 14.12], [7.04, 2.93, 14.12], [11.73, 0.82, 14.67], [2.38, 0.82, 14.69], [8.62, 0.77, 14.58], [5.5, 0.76, 14.58], [0.72, 5.8, 15.3], [10.15, 5.76, 15.41], [3.89, 5.75, 15.46], [7.02, 5.74, 15.46], [11.76, 3.66, 16.12], [2.32, 3.66, 16.14], [8.61, 3.62, 16.14], [5.46, 3.62, 16.15], [0.74, 1.51, 16.78], [10.2, 1.49, 16.79], [3.89, 1.48, 16.81], [7.05, 1.48, 16.82], [11.78, 6.44, 17.5], [2.32, 6.44, 17.51], [8.63, 6.43, 17.51], [5.48, 6.43, 17.52], [0.74, 4.33, 18.2], [10.2, 4.31, 18.22], [3.9, 4.3, 18.24], [7.05, 4.3, 18.26], [11.77, 2.19, 18.9], [2.33, 2.19, 18.92], [8.62, 2.18, 18.93], [5.48, 2.18, 18.94], [0.75, 0.08, 19.61], [10.2, 7.12, 19.62], [3.9, 0.07, 19.64], [7.05, 7.11, 19.66], [11.78, 5.01, 20.33], [2.33, 5.01, 20.34], [8.63, 5.0, 20.35], [5.48, 5.0, 20.36], [0.75, 2.9, 20.99], [10.2, 2.89, 21.01], [3.91, 2.89, 21.04], [7.05, 2.89, 21.06], [11.78, 0.75, 21.72], [2.34, 0.75, 21.74], [8.62, 0.74, 21.76], [5.49, 0.74, 21.78], [0.76, 5.7, 22.45], [10.21, 5.7, 22.46], [3.91, 5.7, 22.48], [7.06, 5.7, 22.51], [11.8, 3.56, 23.1], [2.32, 3.57, 23.11], [8.65, 3.56, 23.14], [5.48, 3.56, 23.15], [0.76, 1.42, 23.7], [10.23, 1.42, 23.73], [3.86, 1.43, 23.81], [7.07, 1.44, 23.9], [0.79, 7.46, 12.03]], "top_of_the_easiest_route_A": [[9.45, 1.68, 0.0], [4.4, 1.76, 0.13], [6.96, 1.77, 0.29], [11.81, 4.15, 1.01], [2.4, 4.18, 1.03], [8.64, 4.18, 1.04], [5.54, 4.22, 1.05], [0.78, 6.44, 1.41], [10.29, 6.4, 1.43], [3.93, 6.38, 1.48], [7.13, 6.35, 1.51], [11.78, 6.35, 24.68], [2.38, 6.38, 24.72], [8.61, 6.4, 24.76], [5.52, 6.44, 24.79], [0.76, 4.22, 25.15], [10.26, 4.18, 25.15], [3.9, 4.18, 25.16], [7.09, 4.15, 25.18], [11.94, 1.77, 25.9], [1.9, 1.76, 26.06], [11.81, 1.4, 2.29], [2.41, 1.38, 2.37], [8.66, 1.37, 2.45], [5.52, 1.36, 2.49], [0.8, 3.5, 3.03], [10.23, 3.49, 3.05], [3.96, 3.51, 3.07], [7.08, 3.49, 3.08], [11.82, 5.63, 3.68], [2.36, 5.63, 3.72], [8.67, 5.61, 3.74], [5.51, 5.62, 3.74], [0.78, 0.65, 4.42], [10.25, 0.63, 4.43], [3.92, 0.65, 4.44], [7.08, 0.65, 4.46], [11.81, 2.77, 5.14], [2.35, 2.78, 5.15], [8.66, 2.77, 5.17], [5.5, 2.79, 5.19], [0.77, 4.87, 5.84], [10.23, 4.87, 5.85], [3.92, 4.89, 5.85], [7.07, 4.88, 5.85], [11.8, 6.96, 6.55], [2.33, -0.06, 6.57], [8.67, 6.97, 6.58], [5.49, -0.06, 6.57], [0.76, 2.03, 7.25], [10.22, 1.99, 7.24], [3.91, 2.05, 7.26], [7.07, 2.04, 7.26], [11.8, 4.13, 7.97], [2.32, 4.15, 7.95], [8.64, 4.12, 7.94], [5.48, 4.16, 7.96], [0.74, 6.26, 8.71], [10.24, 6.23, 8.74], [3.91, 6.29, 8.68], [7.02, 6.29, 8.65], [11.8, 1.22, 9.4], [2.33, 1.34, 9.39], [8.63, 1.25, 9.41], [5.47, 1.31, 9.42], [0.72, 3.48, 10.0], [10.21, 3.31, 9.93], [3.91, 3.46, 10.02], [7.04, 3.41, 10.0], [8.5, 5.55, 10.61], [5.46, 5.57, 10.84], [1.02, 0.74, 11.6], [10.12, 0.59, 12.01], [4.02, 0.61, 11.72], [7.04, 0.61, 11.7], [11.82, 2.52, 12.05], [2.34, 2.88, 12.04], [8.65, 2.77, 12.05], [5.5, 2.89, 12.07], [2.94, 5.34, 13.21], [10.35, 4.95, 12.01], [2.38, 5.6, 10.69], [8.14, 5.4, 13.26], [5.52, 5.32, 13.37], [0.89, 2.87, 14.14], [10.27, 3.07, 14.09], [3.99, 2.91, 14.14], [7.09, 2.95, 14.12], [11.83, 0.79, 14.65], [2.39, 0.74, 14.58], [8.68, 0.8, 14.57], [5.54, 0.76, 14.61], [0.9, 5.76, 15.51], [10.29, 5.81, 15.2], [4.0, 5.74, 15.55], [7.11, 5.76, 15.56], [11.86, 3.66, 16.09], [2.42, 3.6, 16.15], [8.69, 3.65, 16.11], [5.54, 3.6, 16.19], [0.82, 1.49, 16.81], [10.28, 1.5, 16.75], [3.97, 1.48, 16.84], [7.12, 1.49, 16.82], [11.83, 6.44, 17.48], [2.38, 6.43, 17.53], [8.72, 6.45, 17.49], [5.54, 6.43, 17.57], [0.81, 4.3, 18.23], [10.27, 4.33, 18.17], [3.97, 4.29, 18.28], [7.12, 4.3, 18.27], [11.83, 2.19, 18.9], [2.38, 2.18, 18.93], [8.68, 2.19, 18.92], [5.54, 2.18, 18.96], [0.8, 0.07, 19.62], [10.25, 7.12, 19.6], [3.96, 0.06, 19.67], [7.12, 7.12, 19.67], [11.82, 5.01, 20.32], [2.38, 5.0, 20.35], [8.68, 5.01, 20.34], [5.54, 4.99, 20.38], [0.79, 2.89, 21.0], [10.24, 2.9, 21.0], [3.95, 2.89, 21.06], [7.1, 2.88, 21.07], [11.81, 0.75, 21.72], [2.37, 0.74, 21.75], [8.66, 0.74, 21.76], [5.52, 0.74, 21.79], [0.79, 5.7, 22.45], [10.24, 5.7, 22.46], [3.95, 5.7, 22.5], [7.09, 5.71, 22.52], [11.82, 3.56, 23.09], [2.34, 3.57, 23.12], [8.68, 3.57, 23.13], [5.51, 3.56, 23.16], [0.78, 1.42, 23.71], [10.25, 1.42, 23.73], [3.88, 1.43, 23.82], [7.1, 1.45, 23.91], [12.71, 5.35, 12.84]]}, "notes_on_the_results": {"doubts": ["For Y in place of Mo, with one Mo vacancy, at the boundary: its highest hop along [001] moves 3 atoms at once, by 6.9 Å in all, in a cell only 7.0 Å wide, so its barrier may depend on that width.", "For Y as an interstitial, or on a site beside an interstitial Mo atom, at the boundary: its highest hop along [1-20] moves 7 atoms at once, by 14.7 Å in all, in a cell only 7.0 Å wide, so its barrier may depend on that width."]}, "run_times": ["search for forms and paths on the learned potential PET-MAD, 31 runs (127 to 147 atoms): 2 to 2,747 s each on 8 vCPUs (AMD EPYC, AMD EPYC 9755, Intel Xeon).", "search for forms and paths on the learned potential PET-MAD, 2 runs (145 to 147 atoms): 3,623 to 10,686 s each on 16 vCPUs (AMD EPYC).", "force constants on the learned potential PET-MAD, from which DFT's optimiser starts, 32 runs (145 to 147 atoms): 46 to 321 s each on 8 vCPUs (AMD EPYC, AMD EPYC 9755, Intel Xeon).", "r²SCAN relaxations of forms, paths and saddles in the DFT code, 39 runs (145 to 147 atoms): 14 to 423 s each on one H100.", "r²SCAN single point, with a search for lower electronic states, in the DFT code, 32 runs (127 to 147 atoms): 33 to 58 s each on one H100.", "PBEsol stresses of the perfect crystal, for its lattice, in the DFT code (1 atoms): 5 s on 16 vCPUs (AMD EPYC).", "PBEsol single point, with a search for lower electronic states, in the DFT code, 15 runs (127 to 147 atoms): 23 to 35 s each on one H100.", "RPBE stresses of the perfect crystal, for its lattice, in the DFT code (1 atoms): 4 s on 16 vCPUs (AMD EPYC).", "RPBE single point, with a search for lower electronic states, in the DFT code, 15 runs (127 to 147 atoms): 16 to 45 s each on one H100.", "r²SCAN single point, with a search for lower electronic states, in the DFT code (146 atoms): 46 s on one H200.", "PBEsol single point, with a search for lower electronic states, in the DFT code (146 atoms): 21 s on one H200.", "RPBE single point, with a search for lower electronic states, in the DFT code (146 atoms): 22 s on one H200.", "r²SCAN relaxations of forms, paths and saddles in the DFT code, 5 runs (127 to 128 atoms): 498 to 2,194 s each on 8 vCPUs (AMD EPYC 9755).", "r²SCAN single point, with a search for lower electronic states, in the DFT code (128 atoms): 265 s on 16 vCPUs (AMD EPYC).", "PBEsol single point, with a search for lower electronic states, in the DFT code (128 atoms): 143 s on 16 vCPUs (AMD EPYC).", "RPBE single point, with a search for lower electronic states, in the DFT code (128 atoms): 108 s on 16 vCPUs (AMD EPYC)."]}